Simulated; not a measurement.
{"formula": "NaAl2O2(PO4)", "space_group": "C2/c", "property": "Bader charges", "method": {"name": "r²SCAN, with Bader's analysis of the density", "program": "our DFT code", "known_error": "In our tests on over 100 crystals, our DFT code's and VASP's mean charges of an element differed by 0.01 e in the median, and by about 0.3 e at most, in perchlorates, where our DFT code's match a calculation with all the electrons."}, "notes": ["Sites are numbered by element in the order of the structure's list, and are given only where an element's atoms differ by 0.05 e or more.", "A Bader charge is not an oxidation state: in a salt it's usually smaller, and in an alloy it also counts how the atoms share the space.", "Our own script averages the atoms' charges, and gives any maximum of the density on a bond between two like atoms of a non-metal or metalloid to those atoms.", "The remaining notes are on the crystal's structure and ground state.", "The gap in r²SCAN is typically 20 to 30% too narrow, by our tests."], "values": {"mean_charges_e": {"Na": 0.9, "Al": 2.59, "P": 3.91, "O": -1.67}, "charges_of_unlike_sites_e": {"O1": -1.64, "O2": -1.71, "O3": -1.64}, "mean_basin_volumes_Å3": {"Na": 8.7, "Al": 3.4, "P": 2.7, "O": 16.2}}, "structure": {"cell": {"a": 8.484, "b": 10.625, "c": 5.627, "beta": 114.45}, "sites": [["Na", "4e", 0, 0.1006, 0.25], ["Al", "8f", 0.1285, 0.4212, 0.1554], ["P", "4e", 0, 0.8097, 0.25], ["O", "8f", 0.0857, 0.267, 1.0005], ["O", "8f", 0.1234, 0.4447, 0.4657], ["O", "8f", 0.132, 0.1023, 0.7115]], "relaxed_in": "r²SCAN", "starting_structure": "a calculated one from the Alexandria database"}, "ground_state": {"method": "r²SCAN", "program": "our DFT code", "energy_above_hull_meV_per_atom": 41, "magnetic_order": "none"}, "run_times": {"this_property": ["Our DFT code, r²SCAN single point with Bader charges (20 atoms, 175 k-points): 21 s on 16 vCPUs (Intel Xeon)."]}}